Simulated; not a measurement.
{"formula": "Cr9Ru4", "space_group": "R-3m", "property": "Mössbauer parameters", "of": {"nucleus": "99Ru"}, "method": {"name": "r²SCAN", "program": "dft", "known_error": "In our tests its isomer shifts missed 11 measured ones by 0.06 mm/s on average, of a range of 1.9."}, "notes": ["The parameters are for atoms at rest. Velocities are for the γ ray of 89.4 keV. The coupling is eQVzz, for the excited level's tabulated quadrupole moment Q of +231 mb (Stone, IAEA, INDC(NDS)-0833, 2021). A site's number counts its element's sites in the structure's order.", "The hyperfine field rests on the calculated magnetic order, leaves out its orbital and dipolar parts, which can be as large, and isn't given as a value. In our tests on two oxides, with parallel spins, it was 0.9 and 2.9 times the measured one.", "The isomer shift is against Ru metal, from the density at the nucleus by a straight line that is fitted to the measured shifts of 11 sites. Four of those are complex ions, which we calculated in salts of our own choice. We haven't compared this nucleus's calculated couplings with measured ones.", "The gradients are those of the magnetic state, whose order, uneven filling of the orbitals or slight distortion can give a site a gradient or an asymmetry that the structure's symmetry forbids.", "Where the asymmetry is near 1, the signs and Vzz's axis say little.", "The remaining notes are on the crystal's structure and ground state.", "r²SCAN puts the magnetic metals Cr, Fe and Co too low in energy beside many of their compounds, so one that has been made can seem unstable, most of all where that element is among its competing phases.", "r²SCAN can give a metal moments that are too large, or that the real one lacks, and can choose the wrong order."], "caution": "The crystal's structure or ground state is in some doubt; see the notes after the results.", "structure": {"cell": {"a": 4.662, "c": 25.582}, "sites": [["Cr", "3a", 0, 0, 0], ["Cr", "6c", 0, 0, 0.4572], ["Cr", "18h", 0.1656, 0.8344, 0.7425], ["Ru", "6c", 0, 0, 0.1676], ["Ru", "6c", 0, 0, 0.3518]], "relaxed_in": "r²SCAN", "starting_structure": "a calculated one from the Open Quantum Materials Database"}, "values": {"sites": {"Ru1": {"isomer_shift_mm_per_s": 0.03, "quadrupole_coupling_mm_per_s": -0.55, "Vzz_1e21_V_per_m2": -7.15, "asymmetry": 0.22, "Vzz_axis": "along c", "contact_hyperfine_field_T": null}, "Ru2": {"isomer_shift_mm_per_s": -0.04, "quadrupole_coupling_mm_per_s": -0.03, "Vzz_1e21_V_per_m2": -0.44, "asymmetry": 0.91, "Vzz_axis": "at right angles to c (towards a neighbouring Cr)", "contact_hyperfine_field_T": null}}, "mean_isomer_shift_mm_per_s": 0.0}, "ground_state": {"method": "r²SCAN", "program": "dft", "energy_above_hull_meV_per_atom": 278, "magnetic_order": "antiferromagnetic"}, "notes_on_the_results": {"notes": ["At Ru1 the calculation gives a contact hyperfine field of size 1.8 T.", "At Ru2 the calculation gives a contact hyperfine field of size 1.7 T.", "By Löwdin's projections, Ru1's d orbitals hold 7.22 electrons, and dxy + dx²−y² − (dxz + dyz)/2 − dz² is −0.12, with z along the axis of Vzz; Ru2's d orbitals hold 7.25 electrons, and dxy + dx²−y² − (dxz + dyz)/2 − dz² is +0.01, with z along the axis of Vzz. These counts move charge from anions to cations, so they compare only between sites with like neighbours, and to about 0.03 electron. A positive imbalance makes Vzz more positive, but uneven p orbitals, which aren't counted, often outweigh it.", "The remaining notes are on the crystal's structure and ground state.", "In its magnetic order, a distortion shifts atoms by up to 0.02 Å, which is averaged out in the structure that is given."]}, "run_times": {"this_property": ["r²SCAN single point with electric field gradients, 2 runs (13 atoms, spin-polarised): 3.2 min (1,176 k-points) and 3.5 min (576 k-points) on 16 vCPUs.", "r²SCAN single point (13 atoms, 578 k-points, spin-polarised): 6.1 min on 16 vCPUs (Intel Xeon).", "Together these used 3.4 vCPU-hours."]}}